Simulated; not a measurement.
{"material": "amorphous W₅₁Y₂₀Zr₁₇Al₁₂", "nominal_atomic_percent": {"Al": 12.0, "W": 51.0, "Y": 20.0, "Zr": 17.0}, "how_its_cells_were_made": "The learned potential PET-MAD-S 1.6 cooled 6 melts of about 100 atoms (starting temperature 3000 to 3300 K) at 33 to 36 K/ps, with its pressure corrected to DFT's, to 45% of their starting temperature, and then to 300 K in a few ps. VASP, in r²SCAN at one k-point, without spin, then relaxed each glass's atoms and volume at 0 K. So fast a quench leaves more disorder than a real glass has, and the composition may really crystallise or unmix.", "cell": "Number 3 of 6. One cell's values scatter about the glass's.", "atoms_in_the_cell": {"Al": 12, "W": 51, "Y": 20, "Zr": 17}, "structure": {"method": "A learned potential's quench, relaxed in r²SCAN by VASP.", "cubic_cell_side_angstrom": 12.7, "positions_angstrom": {"Al": [[0.28, 5.03, 2.72], [5.63, 10.89, 12.61], [8.36, 1.82, 6.35], [0.34, 6.77, 5.31], [9.63, 1.19, 8.84], [7.3, 10.7, 4.85], [2.13, 7.92, 3.63], [4.62, 4.0, 11.94], [5.6, 4.83, 3.29], [8.91, 5.7, 10.79], [4.53, 12.25, 8.43], [5.78, 12.19, 2.98]], "W": [[11.7, 12.14, 3.16], [9.95, 10.07, 3.51], [10.32, 3.12, 10.79], [9.46, 4.09, 5.3], [2.17, 11.67, 7.07], [6.55, 7.22, 2.33], [6.62, 8.54, 0.09], [11.09, 2.37, 6.69], [10.82, 10.48, 11.48], [0.51, 4.86, 11.16], [8.04, 8.32, 4.04], [7.66, 8.76, 7.24], [6.73, 12.63, 10.33], [11.31, 5.52, 9.61], [9.93, 1.63, 1.33], [9.66, 11.46, 1.16], [11.11, 5.66, 6.82], [12.37, 2.37, 12.21], [9.58, 7.28, 8.5], [2.36, 3.19, 10.53], [2.99, 10.06, 9.16], [8.5, 8.39, 10.65], [11.92, 0.11, 10.42], [3.82, 11.82, 11.02], [12.2, 2.38, 2.33], [10.22, 4.15, 2.76], [12.35, 0.29, 7.75], [8.65, 12.52, 3.27], [8.13, 10.72, 11.8], [0.14, 0.9, 5.11], [12.19, 7.72, 7.9], [4.19, 1.51, 12.64], [10.35, 1.74, 4.21], [3.56, 12.01, 1.04], [6.47, 1.64, 8.38], [8.03, 5.58, 3.66], [12.46, 9.24, 3.85], [1.85, 0.03, 9.32], [1.54, 0.77, 1.7], [9.59, 0.52, 11.54], [12.01, 12.56, 0.48], [12.59, 10.89, 5.81], [7.04, 6.64, 8.47], [12.33, 3.97, 5.02], [8.53, 6.44, 6.11], [2.97, 5.85, 11.04], [11.08, 7.92, 10.8], [7.45, 10.27, 1.95], [4.38, 1.62, 10.11], [1.76, 0.87, 11.77], [1.56, 2.66, 3.78]], "Y": [[4.79, 4.39, 8.81], [7.34, 2.93, 10.78], [0.92, 7.18, 0.66], [5.49, 7.09, 5.39], [2.46, 2.09, 7.02], [7.12, 0.64, 0.59], [4.84, 10.02, 6.52], [1.43, 5.37, 7.88], [5.42, 0.66, 5.72], [9.98, 12.04, 6.0], [9.29, 7.75, 0.96], [4.22, 2.21, 2.69], [4.69, 9.41, 2.73], [2.88, 5.05, 4.6], [6.38, 4.09, 6.13], [9.68, 10.66, 8.97], [4.01, 6.34, 1.3], [7.52, 2.48, 3.4], [2.57, 11.88, 4.19], [7.62, 4.62, 0.83]], "Zr": [[12.5, 2.79, 9.11], [1.58, 10.32, 1.88], [1.85, 8.88, 6.5], [10.53, 8.77, 6.01], [11.1, 4.9, 0.24], [3.71, 8.82, 11.84], [6.02, 9.79, 9.81], [1.11, 10.66, 11.6], [0.01, 10.3, 8.79], [7.26, 11.77, 7.66], [1.94, 3.66, 0.77], [10.72, 6.72, 3.78], [5.95, 6.56, 11.06], [4.23, 7.51, 8.72], [11.78, 9.59, 1.15], [1.18, 7.74, 10.11], [8.97, 4.11, 8.22]]}}, "density": {"method": "The volume that VASP's r²SCAN gave after the learned potential's quench.", "known_error": "Against 31 measured amorphous metals it was 3% high on average, and its root-mean-square error in a change was 9%.", "g_per_cm3": 10.6}, "resistivity": {"method": "Calculated by the Kubo–Greenwood formula, in r²SCAN without spin, by our plane-wave PAW DFT code, at 500 eV on a shifted 3×3×3 mesh. The formula's delta function is broadened to a half-width of 0.1 eV at 1/e of its height. The conductivity is averaged over the axes. The structure is VASP's relaxed one, with no thermal motion, so the temperature enters only by the Fermi function. Spin–orbit coupling, localisation beyond the cell, and a real sample's impurities, voids and surfaces are left out.", "known_error": "It narrowly missed our bar on 93 measured amorphous metals with under 40% of Mn, Fe and Co. It was about 10% low on average, and the root-mean-square error of the logarithm was 26% (32% among films), against 53% for one constant. By a split made afterwards, the 71 that are based on transition metals give 21% against 28%, with 83% of clearly different pairs in the right order, where our bar is 85%. All ten that measure over 300 µΩ cm came out at 0.4 to 0.7 of that. Only one of the 93 held nitrogen, and none was a boride or phosphide of an early transition metal.", "cautions": ["Some of these results are doubtful; see the notes after them."], "at_300_k_microohm_cm": 172.0, "at_other_broadenings_microohm_cm": {"0.05 eV": 165.0, "0.2 eV": 168.0, "0.4 eV": 164.0}, "notes_on_the_results": {"cautions": ["In this cell, the program found no broadening at which the conductivity is level at 300 K.", "Among the checked alloys that were calculated at 100 to 200 µΩ cm, one constant did as well as this method (22%), so a small difference from another such alloy may not be real."]}}, "density_of_states": {"method": "Our sums over the same levels, in r²SCAN without spin, by our plane-wave PAW DFT code, each broadened by exp(−x²/s²) with s = 0.15 eV, and counting both spins.", "known_error": "It wasn't checked against measurements. A measured Sommerfeld coefficient is larger than the bare one, by the electrons' coupling to vibrations and spins.", "at_the_fermi_level_per_ev_and_atom": 0.81}, "run_times": ["r²SCAN ground state and Kubo–Greenwood sums in our DFT code (100 atoms): 360 s on 16 vCPUs (AMD EPYC)."]}